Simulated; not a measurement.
{"property": "XPS core-level shifts at a defect", "host": "hexagonal La₂O₃", "formula": "La2O3", "space_group": "P-3m1", "defect": "Y on a site of La next to an interstitial H", "symbol": "Y_La–H_i(+1)", "charge": 1, "series": ["Core-level shifts of Y in hexagonal La₂O₃", "Core-level shifts of the host's atoms around a guest on a site of La next to an interstitial H in hexagonal La₂O₃"], "method": "Every value is calculated by DFT, and not measured, in the plane-wave PAW program VASP 6.6.1. The cell has 120 sites, on a lattice from r²SCAN in our DFT code, with one mean-value k-point, a cutoff of 410 eV and the PAW files H, La, O and Y_sv. The start is the lowest state of this charge in an earlier search of many sites, shapes and spins, in r²SCAN and HSE06. Its relaxation is in the meta-GGA r²SCAN, as a closed shell. That state's bonds, charges and core levels are used to choose at most three atoms, within 5.5 Å of the defect. On that structure, r²SCAN, the screened hybrid HSE06 and the GGA PBEsol give each one's binding energy as the difference of two total energies (ΔSCF), without and with a whole core hole. Its electron leaves the cell, the valence electrons relax, and the atoms and the other core electrons are held. The hole has no spin, and there is no spin–orbit coupling. Such an energy holds a constant of the PAW file, so only its shift is given, from a reference in the same supercell. Our own code aligns each cell with the perfect one by its far atoms' core levels, and takes out the potential of a charged defect's images, as Kumagai and Oba's point charges (Phys. Rev. B 89, 195205) in the crystal's calculated static permittivity. Bader charges are from critic2, with the smooth valence density summed in the whole density's basins, so they can differ from all-electron ones. The warm-ups start from neutral atoms' density, which in a charged cell draws a harmless warning from VASP's mixer (BRMIX).", "definitions": "A positive shift is to a higher binding energy. It's that between two peaks of one sample, with one Fermi level, in the limit of few defects. A defect that moves the Fermi level also moves all the peaks together, which isn't counted. A charged defect's own potential is counted, with no screening by free carriers or by a nearby defect of the other sign. The initial-state part is from the Kohn–Sham core level in the ground state, and the screening part is the rest, which is negative where the electrons screen the hole better than at the reference. The final state is the one that an SCF with a closed shell reached, and there are no satellites, widths or intensities. Few atoms lie beside a dilute defect, so a shift doesn't show that its peak could be seen. A small v is a vacancy.", "lab_check": "This method missed its lab check, whose mark was a mean miss of 25%. On 36 shifts of a host's atom with one or two known bonds changed, r²SCAN's mean miss was 0.63 eV, or 56% of the measured shifts' mean size (59% in HSE06 and 52% in PBEsol). Of the 34 that were measured at 0.3 eV or more, it gave 33 the right sign and 1 almost no shift, but it gave the smaller shift of Si–H in silicon the wrong sign. All are lines of O, C, Si, Ge or As, so no metal's line was checked, and none was measured at a lone defect in a bulk crystal. They are of the same bond at a surface, at an interface or in a film, where its strain, screening and charge differ. Our shift was too large in 13 of the 14 where our defect was charged (mostly O–H), and too small in 15 of the 22 where it was neutral. On 6 shifts between two forms of a guest, mostly in heavily doped or implanted samples, r²SCAN's mean miss was 2.55 eV (89%), with every sign right. Most of that miss is from two shifts in SiO₂ between forms of opposite charge, which it made about 2.5 times too large.", "known_error": "In our tests in r²SCAN, a cell about twice as large moved 35 shifts at 16 charged defects by a mean 0.02 eV (1.5% of their mean size) and at most 0.08, and 12 shifts at 6 neutral ones by a mean 0.04 eV (6%) and at most 0.15, at a deep defect in silicon. A cutoff of 600 eV with harder PAW files for the light elements moved 20 shifts by a mean 0.01 eV (0.7%). Like atoms' core levels in the perfect cells differ by up to 0.04 eV, and mostly by under 0.01, so a shift of under 0.1 eV means little. Searching 61 defects again, with three times the random moves, found a lower state at 7 of their 183 stable charges (4%).", "notes": ["H has no core level."], "lines": [{"line": "Y 3d", "atom": "Y1", "which": "the defect's own Y", "neighbours_in_r²SCAN": "6 O at 2.17 to 2.55 Å and 1 H at 2.42 Å", "Bader_charge_in_r²SCAN_e": 2.17, "against": "the line of Y_La(0) in the same crystal", "shift_eV": {"r²SCAN": -0.08, "HSE06": -0.08, "PBEsol": -0.08}, "agreement_between_methods": "The three methods agree that it's within 0.1 eV of zero. They span 0.00 eV.", "parts_in_r²SCAN_eV": {"initial_state": -0.09, "screening": 0.01}, "alignment_and_images_included_in_r²SCAN_eV": 0.13, "reference_sites_in_r²SCAN": [{"neighbours": "7 O at 2.25 to 2.69 Å", "Bader_charge_e": 2.19}]}, {"line": "O 1s", "atom": "O3", "which": "an O that is bonded to H, and is on or near a site of its own, 1.0 Å from the nearest part of the defect", "neighbours_in_r²SCAN": "1 H at 0.98 Å, 5 La at 2.71 to 2.93 Å, 1 O at 2.87 Å and 1 Y at 3.09 Å", "Bader_charge_in_r²SCAN_e": -1.4, "against": "the line of O on the same kind of site in the perfect crystal", "shift_eV": {"r²SCAN": 2.74, "HSE06": 2.78, "PBEsol": 2.48}, "shift_from_the_mean_line_of_all_its_sites_eV": {"r²SCAN": 2.48, "HSE06": 2.52, "PBEsol": 2.22}, "agreement_between_methods": "The three methods agree on the sign. They span 0.30 eV, or 11% of their mean size.", "parts_in_r²SCAN_eV": {"initial_state": 1.76, "screening": 0.98}, "alignment_and_images_included_in_r²SCAN_eV": 0.02, "reference_sites_in_r²SCAN": [{"is_this_atom's": true, "share": 0.33, "neighbours": "6 La at 2.73 Å", "Bader_charge_e": -1.44, "shift_from_the_mean_eV": -0.26}, {"share": 0.67, "neighbours": "4 La at 2.37 to 2.45 Å", "Bader_charge_e": -1.36, "shift_from_the_mean_eV": 0.13}]}], "structure_in_r²SCAN": {"shape": "One Y lies on a 7-fold site of La, with 6 O at 2.17 to 2.55 Å and 1 H at 2.42 Å. One H lies between the sites, with 1 O at 0.98 Å. Those two atoms are 2.42 Å apart.", "largest_force_eV_per_Å": 0.02, "triplet_above_the_closed_shell_at_this_structure_and_k_point_eV": 4.32, "nearest_and_most_shifted_atoms": {"columns": "atom, x, y and z (Å from the defect's middle), Bader charge (e), and initial-state shift (eV; La 3d, O 1s and Y 3d) from its own site in the perfect crystal, or for one of the defect's own atoms from its reference", "rows": ["Y1 -0.822 0.752 -0.468 +2.17 -0.09", "H2 0.822 -0.752 0.469 +0.58 –", "O3 1.386 -0.563 1.249 -1.40 +1.76", "O4 -0.433 -1.473 -0.771 -1.40 +0.20", "O5 -2.652 1.758 -1.066 -1.37 +0.13", "O6 1.232 1.603 -0.958 -1.39 +0.06", "O7 -0.721 0.620 -2.746 -1.38 +0.10", "O8 -0.689 2.648 1.065 -1.45 +0.13", "La9 1.386 -3.005 -0.369 +2.07 +0.07", "O10 -2.503 -0.392 1.061 -1.45 +0.09", "La11 -0.655 -1.709 2.710 +2.09 +0.17", "La12 3.324 0.592 -0.367 +2.10 +0.13", "O13 3.270 -1.702 -0.982 -1.37 +0.10", "La14 1.310 1.728 2.705 +2.10 +0.13", "O15 -0.616 0.542 3.377 -1.36 +0.07", "La16 3.343 -1.740 2.714 +2.10 +0.12", "La17 1.316 3.903 -0.336 +2.09 +0.17", "La18 -2.507 -2.744 -0.297 +2.09 +0.33", "O19 -2.498 -2.755 -2.684 -1.36 +0.19", "O20 1.335 -5.201 -1.042 -1.36 +0.17", "O21 -2.627 -2.804 3.282 -1.37 +0.18"]}, "references": {"Y_La(0)": "One Y lies on a 7-fold site of La, with 7 O at 2.25 to 2.69 Å."}, "primitive_cell_Å": ["3.9352 0.0000 0.0000", "-1.9676 3.4080 0.0000", "0.0000 0.0000 6.1270"], "supercell_matrix": [[2, 4, 0], [2, -2, 0], [-1, -2, -2]], "nearest_image_Å": 13.6}, "run_times": ["r²SCAN relaxation in VASP, with core levels and a triplet's single point, 2 runs (120 to 121 atoms): 2,207 to 2,786 s each on 16 vCPUs (AMD EPYC, Intel Xeon).", "r²SCAN relaxation of the perfect cell in VASP, with core levels (120 atoms): 1,021 s on 16 vCPUs (AMD EPYC).", "r²SCAN single point in VASP, and its Bader charges in critic2, 3 runs (120 to 121 atoms): 481 to 1,369 s each on 16 vCPUs (AMD EPYC).", "r²SCAN single points without a core hole and with each, in VASP, from a semilocal warm-up, 3 runs (120 to 121 atoms): 1,526 to 2,648 s each on 16 vCPUs (AMD EPYC).", "HSE06 single point without a core hole, in VASP, from a semilocal warm-up, 3 runs (120 to 121 atoms): 1,509 to 2,007 s each on 16 vCPUs (AMD EPYC, Intel Xeon).", "HSE06 single point with a core hole, in VASP, from a semilocal warm-up, 5 runs (120 to 121 atoms): 1,027 to 2,252 s each on 16 vCPUs (AMD EPYC, Intel Xeon).", "PBEsol single points without a core hole and with each, in VASP, from a semilocal warm-up, 3 runs (120 to 121 atoms): 617 to 1,007 s each on 16 vCPUs (AMD EPYC).", "PBEsol single point without a core hole, in VASP, from a semilocal warm-up (120 atoms): 292 s on 16 vCPUs (AMD EPYC)."]}